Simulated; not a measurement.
{"formula": "GeS2", "space_group": "I-42d", "property": "point defect", "of": {"defect": "Ho on Ge's site"}, "method": {"name": "r²SCAN supercell at one k-point, searched from several starting structures in PBEsol, corrected for its size, and set against HSE06's band edges, with the 4f electrons of Ho held in the core, as many as Ho³⁺ has", "program": "VASP 6.6.1, with our DFT code for the band edges and the permittivity, and pydefect 0.10.1 for the correction", "known_error": "This sort of defect wasn't checked systematically, but donors' levels deeper than 0.1 eV were 0.4 eV from measured ones on average, and anion vacancies' 0.6 eV; any level at which the 4f shell of Ho gains or loses an electron is missing, and so is any charge that needs one, and localised holes were up to 0.8 eV too deep; formation energies were 0.5 eV off for Schottky and Frenkel pairs, nearly all in halides, and a like calculation of neutral oxygen vacancies was 0.8 eV off."}, "notes": ["Charges from +3 to −1 were calculated, in a supercell of 48 atoms whose images lie 11.4 Å apart. There, at one mean-value k-point, away from Γ, VASP relaxed 17 defect structures with PBEsol, and then, with r²SCAN, the best at each charge that the defect held. A relaxation stops, often at its first step in the second functional, once it is predicted to gain under 4 meV more in the first or 8 meV in the second, and that gain is counted. One that runs out of steps may have up to 50 meV left. The size correction (after Kumagai and Oba) uses a static permittivity of 7.5 to 9.0 by axis.", "The remaining notes are on the crystal's structure and ground state.", "The measured crystal that matches it was made under high pressure, and may be only metastable at normal pressure.", "A real form can lie above another if it is made at high pressure or temperature. DFT can also misrank two forms, as r²SCAN puts rutile above anatase, and hcp Co above bcc.", "The gap in r²SCAN is typically 20 to 30% too narrow, by our tests."], "caution": "Some of these results are doubtful; see the notes after them.", "structure": {"cell": {"a": 5.676, "c": 9.018}, "sites": [["Ge", "4a", 0, 0, 0], ["S", "8d", 0.2283, 0.25, 0.125]], "relaxed_in": "r²SCAN", "starting_structure": "a measured one from the Crystallography Open Database"}, "values": {"host_band_gap_eV": 3.7, "stable_charges": null, "transition_levels": [{"charges": "+3/0", "above_valence_band_eV": null, "below_conduction_band_eV": null}, {"charges": "0/-1", "above_valence_band_eV": 0.88, "below_conduction_band_eV": 2.82, "kind": "hole localised at the defect"}], "formation_energy_with_fermi_level_at_valence_band_top_eV": {"+3": 0.31, "+2": null, "+1": null, "0": 2.72, "-1": 3.6}, "formation_energy_with_fermi_level_in_mid_gap_eV": 1.75, "growth_for_these_energies": {"favours_the_defect": "most", "chemical_potentials_from_elements_at_0_K_eV": {"Ho": -6.03, "Ge": -1.19}, "in_equilibrium_with": ["elemental S", "solid Ho₂S₃ (structure by analogy)"]}, "unpaired_electrons_outside_4f_shells": {"+3": 0, "0": 1, "-1": 0}, "capture_of_a_carrier": {"charge_before": 0, "captures": "electron", "zero_phonon_line_eV": 2.82, "relaxation_energy_eV": 1.15, "mean_phonon_energy_meV": 21, "huang_rhys_factor": null, "classical_barrier_to_nonradiative_capture_eV": 0.61, "emission_peak_if_radiative_eV": 1.67, "emission_width_at_300_K_eV": 0.59}}, "ground_state": {"method": "r²SCAN", "program": "our DFT code", "energy_above_hull_meV_per_atom": 7, "magnetic_order": "none"}, "notes_on_the_results": {"notes": ["Aligned by the mean electrostatic potential, HSE06's valence-band top lies 0.39 eV below r²SCAN's, and its conduction-band bottom 0.32 eV above r²SCAN's, whose gap is 2.99 eV with the supercell's settings. Unless it is said below, a deep level stays put while those edges move, so its depth changes by that edge's shift.", "The level (+3/0) isn't settled, since if the localised hole comes out too deep, it comes out too near the valence band. The crossing (+3/−1) doesn't depend on that, and lies 0.82 eV above the valence-band top. At the level (0/−1) the hole is localised on a pair of S that were 4.60 Å apart. Its energy is taken from the orbital that it empties, in the distorted cell with that orbital filled, since r²SCAN would spread it out, and moves with the valence-band top from r²SCAN to HSE06.", "At a charge of −1, it has 4 S at 2.58 Å, where Ge had 4 S at 2.23 Å. At a charge of +3, it has 7 S at 2.54 to 3.08 Å, where Ge had 4 S at 2.23 Å (of which 1 S is now 3.55 Å away), and lies 2.7 Å off the site, and one S atom has moved 2.6 Å off its site. At a charge of 0 the defect has the localised hole. It is shared by two S, which close from 4.60 to 3.25 Å and hold 45% and 38% of its orbital.", "At a charge of +1 it or the atoms near it can rearrange, but the best such structure that was found didn't come out stable: it has 5 S at 2.54 to 2.94 Å, where Ge had 4 S at 2.23 Å, and lies 1.7 Å off the site, and one S atom has moved 1.6 Å off its site.", "At a charge of 0 the defect can capture an electron from the conduction-band bottom, which frees 2.82 eV. The atoms then move, by 17.3 amu^½ Å in mass-weighted distance, and give 1.15 eV to phonons, so the emission peaks at 1.67 eV. Of that relaxation, 0.17 eV is the correction for the cell's size, mostly for the ions' polarisation beyond it. The motion and its forces are only those within the cell. By the forces that set off that motion, the phonons' mean energy is 21 meV, and so the Huang–Rhys factor is 54. That makes the band 0.37 eV wide at half its height in the cold, and 0.59 eV at 300 K. The two states' parabolas cross 0.61 eV up, which is the classical barrier to capture without light. Any error in HSE06's gap passes into these energies. Stiff modes rule the phonons' mean energy, and far softer ones the atoms' motion, so that Huang–Rhys factor can't be trusted. This isn't the light of a transition within Ho's own d or f shells, which wasn't calculated. The electron is taken from its band's edge, though by this method it first traps itself in this crystal, by 0.43 eV, which would lower the zero-phonon line by as much. In our tests in GaN, this method's emission peaks were 0.15 to 0.9 eV too low.", "At a charge of +3 at least one starting structure didn't settle, or rearranged the whole cell, and is left out. The 4f electrons of Ho are held in the core, so any band edge, level or trapping that they would bring is left out.", "Where this defect's charge is +3 or +2, an atom has left its site, or a carrier lies some way off, so the defect has no clear centre. The size correction's point charge is then put at whichever of several places, among the defect's parts, makes the correction largest. One point charge describes so extended a defect only roughly, so those energies and their levels are less sure.", "With the Fermi level less than 0.10 eV below the conduction-band bottom its energy is below zero, so it would form until it had pushed the Fermi level back.", "The size correction reaches 2.2 eV, so the energy at a charge of +3 is less sure. At a charge of +3 it has moved so far that it is really an interstitial beside a vacancy. This Ho has no valence electron left to give once the defect's charge is −1, so at +3 the further holes are on the host's atoms, some of which may have formed a new bond. Only the nearest neighbours are listed, so longer bonds may be left out. HSE06 often makes so wide a gap too narrow, by a few tenths of an eV or, in the widest, by over 2 eV, so levels may lie further from one edge or both than is given, and one just inside the true gap may be missed. The edges' error also passes into the formation energies of charged states, and of those with a shallow or localised carrier.", "With two or more holes, this defect may have a lower structure than the search found, since the atoms around it can then bond or move in more ways than were tried. So the values that this is likeliest to change aren't given, and the others are for the structures that were found.", "The remaining notes are on the crystal's structure and ground state.", "Its volume ends 6% larger than in the measured structure from which it began, which is beyond the usual error.", "The crystal lies 7 meV per atom above another structure of this formula, a measured one (COD 2106673) in space group P2_1/c, whose strongest bonds, judged by their lengths, form layers."]}, "run_times": {"this_property": ["Our DFT code, r²SCAN single point (6 atoms, 75 k-points): 5 s on 4 vCPUs (AMD EPYC).", "Our DFT code, HSE06 single point with band energies (6 atoms, 75 k-points, bands at 7 k-points): 40 s on 16 vCPUs (AMD EPYC).", "Our DFT code, r²SCAN single point with band energies (6 atoms, 5×5×5 k-mesh, bands at 4 k-points): 6 s on 4 vCPUs (AMD EPYC).", "Our DFT code, r²SCAN DFPT Γ-point phonons, permittivity and Born charges with their ground state (6 atoms, 75 k-points, further k-points of its own for the field's response): 14 s on 16 vCPUs (AMD EPYC).", "pydefect, finite-size charge corrections, 22 runs: 1 to 4 s each on 4 vCPUs (AMD EPYC), summing to 50 s.", "Its runs, timed or not, include those on the perfect crystal, and any on an element, but not those behind its hull of competing phases."]}}